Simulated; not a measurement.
{"formula": "BaCuPd2F8", "space_group": "P-1", "property": "magnetic ground state among collinear orders", "method": {"name": "r²SCAN", "program": "dft", "known_error": "On insulators without a U in our tests, it told rightly whether a magnet has a net moment or is an antiferromagnet in 124 of 135, missed measured ordered moments by 0.4 μB on average, and gave an order to 9 of 22 that really have none. Its competing phases and elements may have used one too. Put on one zero, their energies agreed within 0.13 meV per atom in nine of ten, but about one magnetic run in fifty ended in another state."}, "notes": ["The moments are spins alone, and a site's is that within a sphere whose radius is about 0.4 of its atom's shortest bond.", "A label such as F1 counts that element's sites, in the structure's order."], "caution": "Some of these results are doubtful; see the notes after them.", "structure": {"cell": {"a": 4.52, "b": 4.954, "c": 8.015, "alpha": 85.32, "beta": 91.62, "gamma": 86.61}, "sites": [["Ba", "1a", 0, 0, 0], ["Cu", "1b", 0, 0, 0.5], ["Pd", "2i", 0.4344, 0.4876, 0.2839], ["F", "2i", 0.1103, 0.7676, 0.3183], ["F", "2i", 0.2228, 0.7649, 0.7435], ["F", "2i", 0.3151, 0.23, 0.4684], ["F", "2i", 0.4594, 0.2643, 0.9066]], "relaxed_in": "r²SCAN", "starting_structure": "a calculated one from the Alexandria database"}, "values": {"magnetic_order": "antiferromagnetic", "kind_of_order_is_decided_in_this_method": true, "net_moment_μB_per_formula_unit": 0.0, "site_moments_μB": {"Cu": [0.72, -0.72], "F1": [0.04, -0.04], "F3": [0.05, -0.05]}, "list_of_orders": [{"order": "the ground state's order (spins opposed in none of the Cu–Cu pairs at 4.52 Å, all at 4.95 Å and none at 8.02 Å)", "energy_meV_per_magnetic_atom": -3.9}, {"order": "spins opposed in none of the Cu–Cu pairs at 4.52 Å, all at 4.95 Å and all at 8.02 Å", "energy_meV_per_magnetic_atom": -3.9}, {"order": "spins opposed in all of the Cu–Cu pairs at 4.52 Å, all at 4.95 Å and all at 8.02 Å", "energy_meV_per_magnetic_atom": -3.9}, {"order": "spins opposed in all of the Cu–Cu pairs at 4.52 Å, all at 4.95 Å and none at 8.02 Å", "energy_meV_per_magnetic_atom": -3.9}, {"order": "parallel spins", "energy_meV_per_magnetic_atom": 0}]}, "ground_state": {"method": "r²SCAN", "program": "dft", "energy_above_hull_meV_per_atom": 63}, "notes_on_the_results": {"notes": ["By their coarse meshes of k-points, the list's energies can be several meV off.", "Spins are parallel out to 4.52 Å, and opposed in all of the Cu–Cu pairs at 4.95 Å and in all at 6.51 Å. The spins form alternating (010) layers, 4.9 Å apart.", "This is the lowest state found from nine collinear starts. The list's distances and energies, per Cu, are from rougher runs with fewer k-points, on the structure relaxed from parallel spins. With the full k-points, and relaxed only where that promised a gain, this state lies 3.9 meV per Cu below parallel spins. Relaxing this order promised next to no gain, so its structure is the one to which the parallel start relaxed. The list leaves out further states, from 0.0 up.", "Without a U, the gap in r²SCAN of a compound with moments on an open d shell can be several times too narrow."]}}